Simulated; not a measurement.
{"formula": "HfAu3", "space_group": "Pmmn", "property": "relaxed structure and ground state", "method": {"name": "r²SCAN0", "program": "dft", "in_general": "The crystal is relaxed with density functional theory in a plane-wave PAW code, using r²SCAN0, a hybrid of r²SCAN with a quarter of exact exchange, with spin. DFT starts from a learned potential's guess (PET-MAD or PET-OMat) where that lies near the starting structure, and from the starting structure too where the guess goes far. A few collinear magnetic orders are tried wherever a moment survives, and the relaxation keeps the starting symmetry unless such an order lowers it. All this is at 0 K, for perfectly ordered crystals, without zero-point energy, spin–orbit coupling, a Hubbard U or long-range dispersion forces. Here r²SCAN relaxes each crystal first and searches its magnetic orders. r²SCAN0 then relaxes it again on a coarser k-mesh, and its energy is corrected to the usual mesh by the change that r²SCAN shows between the two. In HSE06, where we tested it, that leaves an error of about 2 meV per atom in an insulator, and up to 20 in a metal. Where both functionals give a crystal no moments and a gap of over 0.15 eV, and r²SCAN shows that the coarser mesh displaces its structure, that is corrected in the same way."}, "notes": ["r²SCAN0 began from r²SCAN's result, and ran on a coarser k-mesh. Its energy is corrected to the usual mesh by the change that r²SCAN shows between the two, which in a metal leaves it uncertain by 5 to 20 meV per atom."], "values": {"volume_Å3_per_atom": 17.78, "density_g_per_cm3": 17.96, "formation_energy_eV_per_atom": -0.512, "band_gap_eV": 0.0, "magnetic_order": "none"}, "structure": {"origin_choice": 2, "cell": {"a": 4.835, "b": 6.015, "c": 4.891}, "sites": [["Hf", "2a", 0.25, 0.25, 0.1578], ["Au", "2b", 0.25, 0.75, 0.155], ["Au", "4e", 0.25, 0.5023, 0.6616]], "relaxed_in": "r²SCAN0", "starting_structure": "a calculated one from the Materials Project", "before_relaxation": {"space_group": "Pmmn", "origin_choice": 2, "cell": {"a": 4.835, "b": 6.029, "c": 4.912}, "sites": [["Hf", "2a", 0.25, 0.25, 0.1597], ["Au", "2b", 0.25, 0.75, 0.1541], ["Au", "4e", 0.25, 0.5019, 0.6632]]}}, "notes_on_the_results": {"notes": ["Relaxed HfAu₃: space group Pmmn, 8 atoms in the primitive cell, 17.78 Å³ per atom, 17.96 g/cm³", "Neighbours: Hf has 12 Au at 2.86 to 3.01 Å [anticuboctahedron]. Au1 has 8 Au (2 at 2.84, 2 at 2.89 and 4 at 2.99 Å) and 4 Hf (2 at 2.86 and 2 at 3.01 Å) [anticuboctahedron]. Au2 has 8 Au at 2.84 to 3.03 Å and 4 Hf (1 at 2.86, 1 at 2.89 and 2 at 2.97 Å) [anticuboctahedron].", "Formation energy: −0.512 eV per atom, from hcp Hf (space group P6_3/mmc) and fcc Au (space group Fm-3m).", "Magnetism: no moments. No lower state with moments came from a search in r²SCAN.", "r²SCAN had relaxed the crystal to 17.96 Å³ per atom.", "Band gap (r²SCAN0): none, so it is a metal."]}, "run_times": {"this_calculation": ["r²SCAN single point, 12 runs (8 atoms): from 6 s (100 k-points) to 23 s (200 k-points, spin-polarised, light settings) on 4 vCPUs (AMD EPYC), summing to 2.8 min.", "r²SCAN single point, 4 runs (16 atoms, spin-polarised, light settings): from 13 s (108 k-points) to 17 s (120 k-points) on 16 vCPUs (AMD EPYC), summing to 62 s.", "r²SCAN relaxation (8 atoms, 240 k-points, 5 steps): 11 s on 16 vCPUs (AMD EPYC).", "r²SCAN0 relaxation (8 atoms, 100 k-points, 5 steps): 2.8 min on 16 vCPUs (AMD EPYC).", "Together these used 76 vCPU-minutes."]}}